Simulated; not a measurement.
{"formula": "La2BiH2I", "space_group": "P-3m1", "property": "refractive index and optical absorption", "method": {"name": "r²SCAN by independent particles, moved to HSE06's gap, without excitons, local fields, phonons or spin–orbit coupling", "program": "dft", "known_error": "In our tests on 54 crystals with direct gaps over 1.2 eV, it missed the refractive index measured below the gap by 3% on average, while Abbe numbers were about a quarter too high, and absorption near the edge was often only half the measured."}, "notes": ["The onsets share the error of HSE06's gap. In our tests on 56 compounds of Tl, Pb or Bi, HSE06 without spin–orbit coupling missed the measured gap by 0.5 eV on average, and was usually too wide.", "The remaining notes are on the crystal's structure and ground state.", "Without spin–orbit coupling, the gap in r²SCAN of a compound of Pb, Bi or Po can be far wider than the real one, as it is in PbTe and Bi₂Te₃.", "With spin–orbit coupling a gap in r²SCAN is usually too narrow, so it needn't be nearer the real one than the gap without."], "caution": "Some of these results are doubtful; see the notes after them.", "structure": {"cell": {"a": 4.289, "c": 9.192}, "sites": [["La", "2d", "1/3", "2/3", 0.2288], ["Bi", "1a", 0, 0, 0], ["H", "2d", "1/3", "2/3", 0.746], ["I", "1b", 0, 0, 0.5]], "relaxed_in": "r²SCAN", "starting_structure": "a calculated one from the Alexandria database"}, "values": {"refractive_index_at_long_wavelengths": 3.1, "electronic_permittivity": 9.62, "refractive_index_at_589_nm": 3.67, "refractive_index_at_589_nm_by_polarisation": {"across c": 3.6, "along c": 3.87}, "birefringence_at_long_wavelengths": 0.012, "birefringence_at_589_nm": 0.263, "abbe_number": null, "onset_of_direct_absorption_at_1_per_μm_eV": 1.62, "onset_above_band_gap_eV": 0.04, "onset_of_direct_absorption_at_10_per_μm_eV": 1.91, "direct_absorption_at_589_nm_per_μm": 21, "efficiency_of_an_ideal_solar_cell_0.5_μm_thick_by_direct_absorption_percent": 28.9}, "ground_state": {"method": "r²SCAN", "program": "dft", "energy_above_hull_meV_per_atom": 53, "magnetic_order": "none"}, "notes_on_the_results": {"notes": ["Every transition is moved up by 0.30 eV, which makes the least direct gap 1.58 eV, as in HSE06. That is also its band gap.", "The transition across r²SCAN's least direct gap, at Γ, is allowed: its Kane energy 2|p|²/m is 1.86 eV, as a mean over polarisations (2.8 across c and 0.00 along c). That is summed over the 2 transitions within about 0.03 eV of the lowest.", "Some polarisation reaches 1 per μm at 1.60 eV, and at 1.90 eV all of them do, a spread of 0.30 eV. By axis, it is first reached at 1.60 eV across c and 1.90 eV along c.", "Up to 9 eV, the mean ε₂, smoothed by 0.1 eV, has peaks of 11 at 3.1 eV, 10 at 4.8 eV and 9.2 at 5.5 eV.", "Light of 589 nm lies above the direct gap, so the index there is the real part of a complex one, which we haven't tested and which can change fast with the wavelength. The mean index doesn't rise from 656 nm to 486, where it is 4.07 and 3.77, so it has no Abbe number.", "Sunlight (AM1.5G) offers 26.1 mA/cm² above the band gap of 1.58 eV, of which a film 500 nm thick on a mirror, with no reflection at its front, absorbs 24.4. With only the radiative loss of a perfect absorber with that gap, a film's efficiency would be 28.9%.", "If p, d or f levels of Bi and I form a band edge, spin–orbit coupling mixes them, which can shrink the spread between polarisations. r²SCAN misplaces the f levels of La, so the transitions from or to them are unreliable.", "Spin–orbit coupling, which is left out, narrows the least direct gap by 0.40 eV, and may move the onsets by as much. A solar cell's efficiency could be far from this one."]}, "run_times": {"this_property": ["HSE06 single point with band energies (6 atoms, 144 k-points, bands at 4 k-points): 35 s on 16 vCPUs (Intel Xeon).", "r²SCAN single point with independent-particle optics (6 atoms, 144 k-points, 80 bands, k·p interpolation between the k-points): 49 s on 4 vCPUs (Intel Xeon).", "r²SCAN single point with independent-particle optics (6 atoms, 144 k-points, 1 k-point for the optics, 34 empty bands): 14 s on 4 vCPUs (Intel Xeon).", "Together these used 14 vCPU-minutes."]}}